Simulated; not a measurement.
{"formula": "FeNi2Ga3", "space_group": "P4/mmm", "property": "electric field gradients and quadrupole couplings", "method": {"name": "r²SCAN", "program": "our DFT code", "known_error": "In our tests on 74 crystals, none a known magnet or with a U, 83 quadrupole couplings lay typically 10% from the measured ones, but small ones can be far off, and in four salts with nearly degenerate d orbitals Fe's Mössbauer splittings were mostly 1.6 to 3 times too large."}, "notes": ["The gradients are for atoms at rest. Vzz is the tensor's principal value of largest size. A coupling is the size of eQVzz/h, for the isotope's tabulated quadrupole moment Q (Stone, IAEA, INDC(NDS)-0833, 2021). A site's number counts its element's sites in the structure's order.", "The gradient at Ni is less sure than the known error says. In our repeats of gradients over 0.3 × 10²¹ V/m² that passed our other checks, our DFT code's and VASP's sizes differed by over a quarter at 17 of 48 sites of Ni and 12 of 44 of Ir, against 4% of all others.", "The gradients are those of the magnetic state, whose order, uneven filling of the orbitals or slight distortion can give a site a gradient or an asymmetry that the structure's symmetry forbids. Where it makes a site's atoms differ, the largest is given. An NQR line leaves out the hyperfine field of that order, which would split it.", "The remaining notes are on the crystal's structure and ground state.", "r²SCAN puts the magnetic metals Cr, Fe and Co too low in energy beside many of their compounds, so one that has been made can seem unstable, most of all where that element is among its competing phases.", "r²SCAN can give a metal moments that are too large, or that the real one lacks, and can choose the wrong order."], "caution": "Some of these results are doubtful; see the notes after them.", "structure": {"cell": {"a": 2.825, "c": 9.237}, "sites": [["Fe", "1a", 0, 0, 0], ["Ni", "2g", 0, 0, 0.3392], ["Ga", "1d", 0.5, 0.5, 0.5], ["Ga", "2h", 0.5, 0.5, 0.1783]], "relaxed_in": "r²SCAN", "starting_structure": "a calculated one from the Alexandria database"}, "values": {"sites": {"Fe": {"Vzz_1e21_V_per_m2": -2.35, "asymmetry": 0.36}, "Ni": {"Vzz_1e21_V_per_m2": -1.23, "asymmetry": 0.41, "isotope": "61Ni", "quadrupole_coupling_size_MHz": 4.83, "highest_NQR_line_MHz": 2.48}, "Ga1": {"Vzz_1e21_V_per_m2": 0.18, "asymmetry": 0.79, "Vzz_axis": "along c", "isotope": "69Ga", "quadrupole_coupling_size_MHz": 0.725, "highest_NQR_line_MHz": 0.398}, "Ga2": {"Vzz_1e21_V_per_m2": -1.67, "asymmetry": 0.16, "Vzz_axis": "along c", "isotope": "69Ga", "quadrupole_coupling_size_MHz": 6.92, "highest_NQR_line_MHz": 3.48}}}, "ground_state": {"method": "r²SCAN", "program": "our DFT code", "energy_above_hull_meV_per_atom": 112, "magnetic_order": "antiferromagnetic", "kind_of_order_is_decided_in_this_method": false}, "notes_on_the_results": {"notes": ["At Ga1, a coarser mesh of k-points changes the gradient by 6%.", "By Löwdin's projections, Ga1's p orbital along the axis of Vzz holds 0.83 electrons, and the two across it 0.82 each on average; Ga2's p orbital along the axis of Vzz holds 0.88 electrons, and the two across it 0.82 each on average. These counts move charge from anions to cations, so they compare only between sites with like neighbours, and to about 0.03 electron. In our tests an imbalance of under 0.2 electron followed the gradient poorly.", "At Fe and Ni, a coarser mesh of k-points may change the gradient by up to a quarter, or by 0.04 × 10²¹ V/m² where it is small.", "The remaining notes are on the crystal's structure and ground state.", "The magnetic order is undecided, since the lowest states are too close to rank with confidence.", "In its magnetic order, a distortion strains the crystal by up to 3.0%, which is averaged out in the structure that is given."]}, "run_times": {"this_property": ["Our DFT code, r²SCAN single point with electric field gradients, 2 runs (12 atoms, spin-polarised): 44 s (624 k-points) and 1.9 min (1,280 k-points) on 16 vCPUs (AMD EPYC).", "Our DFT code, r²SCAN single point (12 atoms, 624 k-points, spin-polarised): 56 s on 16 vCPUs (AMD EPYC).", "Together these used 58 vCPU-minutes."]}}